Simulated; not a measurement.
{"step": "Al(CH3)3Cl* + TaCl4* → Al(CH3)2Cl* + Ta(CH3)Cl4*", "face": "Al₃Ta(110)", "about": "Part of a network of reactions for the thermal atomic layer deposition of Al3Ta on itself. The slab was cut from the crystal at rev-vdW-DF2's lattice (a = 3.846, c = 8.550 Å), and is 8.1 Å thick, with its lowest 57% of atoms held and Al outermost. In rev-vdW-DF2 it had the lowest surface energy of 23 endings of 9 low-index faces that aren't polar, each in its smallest cell, at chemical potentials midway between those of the film's equilibria with its two neighbouring solids. In rev-vdW-DF2's tests of this slab with Cl, CO and an adatom, a finer k-mesh than the energies' moved an energy of adsorption by up to 0.01 eV (0.7%), a wider cell (where the site was the same) by 0.01 eV (0.6%), and more held layers by 0.04 eV (2.3%), where the percentages are of those energies' mean size.", "method": "Plane-wave PAW DFT in our DFT code. rev-vdW-DF2 made the structures and vibrations, from starts that learned potentials proposed, and r²SCAN+rVV10, optB88-vdW and RPBE are single points on those structures. optB88-vdW is close kin to rev-vdW-DF2, so their agreement shows little, and RPBE has no dispersion, so it binds large fragments too weakly. A star marks what is adsorbed. Each fragment is alone in its cell on a clean face, where a film that grows is crowded and rough. Energies are electronic, with no zero-point energy unless they say so. The slab is Al88Ta24, with its lowest 64 atoms held, in a cell of 1.86 nm² by 27.5 Å, with a dipole correction. Its k-mesh is 2×2 shifted for structures and 3×3 shifted for energies, which are extrapolated from a Gaussian smearing of 0.2 eV. Each energy had a search for lower electronic states. rev-vdW-DF2's also tested for a magnet, and the other methods have spin only where it found one. Wavenumbers are with the slab held still, so by the reduced mass the stretch of a bond to one of its atoms is too low, by up to about half where that atom is much the lighter. Reactants and products are each at their lowest found, and apart, from runs that aren't among those timed here. For a metal complex that any cycle doses, a whole silane, H2, O2, O3 and N2O, that is only among the forms in which it lands from the gas. Atoms count as bonded within 1.22 times the sum of their covalent radii plus 0.1 Å, and hollows of different stacking aren't told apart.", "search": "The learned potential PET-MAD began 36 scans and 80 guesses with the bonds half made, and refined the lowest, which it also tried at 24 other places. Another learned potential climbed from 32 copies of the lowest tops. DFT tried 3 of the lowest paths, and a lower one may exist. Moves between sites and conformers are taken to be faster than the step. One calculator jumped between all these structures, which is the likely cause of any warning on its trajectory's energy.", "known_errors": ["Against 15 barriers of small molecules on Ru, Rh, Ir and NiAl, derived from measurements (three are those of functionals that match molecular beams, one of them RPBE), the mean absolute error was 0.41 eV (46% of the mean size) in rev-vdW-DF2, 0.50 (55%) in r²SCAN+rVV10, 0.35 (39%) in optB88-vdW and 0.16 (18%) in RPBE. On average rev-vdW-DF2 put the 7 from the gas 0.56 eV (77%) too low, the 5 splittings on the surface 0.29 eV (31%) too low and the 3 recombinations 0.28 eV (22%) too high. In rev-vdW-DF2, 29 differences between them of over 0.2 eV (0.87 on average) were 58% off, and 86% had the right sign. So rev-vdW-DF2 missed our pass mark (0.2 eV and 25%, with differences under 50% off and 85% right in sign). RPBE met it. Trends between faces are barely tested. No measured case had a halogen, a precursor or a large ligand, or was on Mo or a silicide.", "In all 26 whole reactions that were checked against tabulated enthalpies (of metal halides, carbonyls and RuO₄), all four methods put the way from the gaseous precursor to the film too far uphill, by a mean 1.6 to 1.9 eV a molecule (47% to 57% of the mean size). Their spread doesn't show this error, and how it's shared among the steps is unknown.", "A random 162 steps were searched again on PET-MAD alone, about three times as hard and from another seed. In rev-vdW-DF2 its top was over 0.1 eV lower (about 14% of a typical barrier) in 24, and that much higher in 11. Only 10 of the lower ones were converged saddles that lead to the products, and those were at most 0.5 eV lower.", "As a test of the program alone, VASP made r²SCAN+rVV10 single points on the same structures for 1099 steps of smaller fragments without spin. Its barriers differed from our DFT code's by a mean 0.004 eV (0.6% of their mean size), and by at most 0.03."], "outcome": "The top is a saddle that was converged on DFT's forces, with a negative curvature along its mode. DFT relaxations from its two sides gave the structures before and after it. Those could stop at 0.05 eV/Å, so either may be a shelf and no true minimum.", "top_above_the_reactants_eV": {"rev-vdW-DF2": 1.35, "r²SCAN+rVV10": 1.25, "optB88-vdW": 1.33, "RPBE": 1.44, "range": "0.19 eV, 14% of their mean size (0.10 eV without RPBE)"}, "reaction_energy_eV": {"rev-vdW-DF2": 0.18, "r²SCAN+rVV10": -0.04, "optB88-vdW": 0.31, "RPBE": 0.43, "range": "0.47 eV, 196% of their mean size (0.35 eV without RPBE)", "signs": "differ"}, "rates": {"about": "By transition-state theory, at kT/h over the highest in free energy of the top and the two sides, with no tunnelling, diffusion or count of equivalent paths. Where two fragments meet, a constant is per site, and is to be multiplied by both coverages. The adsorbate's atoms vibrate harmonically on a rigid slab, with imaginary modes and those under 50 cm⁻¹ raised to that, which understates the entropy of what is loosely bound.", "°C": [200, 300, 400], "forward": {"rev-vdW-DF2_zero_point_change_to_the_top_eV": 0.03, "rev-vdW-DF2_prefactor_over_the_top_at_300_°C_per_s": "1.2e+12", "log10_rate_constant_per_s": {"rev-vdW-DF2": [-2.6, -0.1, 1.7], "r²SCAN+rVV10": [-1.6, 0.8, 2.4], "optB88-vdW": [-2.5, 0.0, 1.8], "RPBE": [-3.6, -0.9, 1.0], "range": [2.0, 1.7, 1.4], "range_without_RPBE": [1.0, 0.9, 0.7]}}, "backward": {"rev-vdW-DF2_zero_point_change_to_the_top_eV": 0.0, "rev-vdW-DF2_prefactor_over_the_top_at_300_°C_per_s": "1.8e+13", "log10_rate_constant_per_s": {"rev-vdW-DF2": [0.8, 3.0, 4.5], "r²SCAN+rVV10": [-0.5, 1.9, 3.6], "optB88-vdW": [2.3, 4.2, 5.6], "RPBE": [2.4, 4.3, 5.7], "range": [2.9, 2.4, 2.1], "range_without_RPBE": [2.8, 2.3, 2.0]}}}, "in_rev-vdW-DF2": {"apart": {"Al(CH3)3Cl*": "Cl to 1 Al", "TaCl4*": "Ta to 4 Al and 1 Ta; Cl to 1 Al (×4)", "Al(CH3)2Cl*": "Al to 3 Al and 1 Ta; C to 1 Al; Cl to 1 Al", "Ta(CH3)Cl4*": "Ta to 4 Al and 1 Ta; Cl to 1 Al (×4)"}, "along_the_path": {"before": {"eV_against_the_top_on_the_structures_mesh": -1.33, "parting_Al1–C10_Å": 2.0, "forming_C10–Ta15_Å": 6.05, "bonded": "Cl to 1 Al (×5); Ta to 4 Al and 1 Ta"}, "top": {"eV_against_the_top_on_the_structures_mesh": 0.0, "parting_Al1–C10_Å": 2.53, "forming_C10–Ta15_Å": 3.0, "bonded": "C to 1 Al; Cl to 1 Al (×4); Ta to 4 Al and 1 Ta"}, "after": {"eV_against_the_top_on_the_structures_mesh": -0.65, "parting_Al1–C10_Å": 3.34, "forming_C10–Ta15_Å": 2.27, "bonded": "Al to 2 Al and 1 Ta; C to 1 Al; H to 1 Al; Cl to 1 Al (×4); Ta to 4 Al and 1 Ta"}}, "at_the_top": {"bonds_to_the_slab_Å": {"C10–Al(s)": [2.14], "Cl14–Al(s)": [2.62], "Ta15–Ta(s)": [2.93], "Ta15–Al(s)": [2.94, 3.04, 3.15, 3.15], "Cl16–Al(s)": [2.35], "Cl17–Al(s)": [2.3], "Cl19–Al(s)": [2.34]}, "own_bonds_Å": {"Al1–C2": 1.96, "Al1–C6": 1.95, "Al1–C10": 2.53, "Al1–Cl14": 2.27, "Ta15–Cl16": 2.48, "Ta15–Cl17": 2.54, "Ta15–Cl18": 2.42, "Ta15–Cl19": 2.51}, "bader_charge_e": -2.24, "bader_charges_e": {"Al1": 2.25, "C2": -0.73, "C6": -0.73, "C10": -0.76, "Cl14": -0.87, "Ta15": 1.36, "Cl16": -0.72, "Cl17": -0.76, "Cl18": -0.58, "Cl19": -0.75}, "work_function_eV": {"clean": 4.01, "with_it": 4.47}, "d_band_centre_of_the_bonded_atoms_when_clean_eV": 0.47, "moment_of_the_cell_μB": 0.81, "largest_move_of_a_slab_atom_Å": 0.17, "wavenumbers_cm-1": "54i 24i 39 43 48 52 60 70 80 93 96 103 108 109 119 131 154 164 176 193 198 204 213 222 250 254 261 263 297 319 389 559 597 632 689 701 702 738 841 1000 1185 1192 1345 1379 1393 1399 1403 1405 2798 2918 2935 2985 2996 3007 3009 3017 3080", "structure_Å": "Al1 0.00 0.00 3.64; C2 -1.95 0.10 3.48; H3 -2.39 0.29 4.47; H4 -2.40 -0.83 3.10; H5 -2.28 0.93 2.83; C6 1.13 0.39 5.18; H7 2.20 0.37 4.93; H8 0.96 -0.35 5.97; H9 0.90 1.39 5.59; C10 0.63 2.00 2.23; H11 0.29 1.06 1.75; H12 -0.14 2.44 2.87; H13 1.60 1.90 2.74; Cl14 0.82 -1.86 2.63; Ta15 1.03 4.94 1.77; Cl16 0.96 7.33 2.41; Cl17 3.51 5.17 2.25; Cl18 1.17 4.39 4.12; Cl19 -1.42 4.84 2.32; Al(s) 0.83 2.48 0.16; Al(s) 0.32 -2.42 0.12; Ta(s) 1.06 5.05 -1.15; Al(s) 1.29 7.59 0.10; Al(s) -1.39 4.24 0.06; Al(s) 3.49 5.87 0.06"}}, "notes": ["Whatever has over nine atoms other than H is in a wider cell than the rest. Each energy is taken against its own cell's clean slab."], "doubts": ["Some of these results are doubtful; see the notes after them."], "notes_on_the_results": {"doubts": ["TaCl4* had the program's warning on its electronic state: unconfirmed state."]}, "run_times": ["a search for a fragment's poses with the learned potential PET-MAD (126 atoms): 869 s on 16 vCPUs (AMD EPYC).", "a search for a step's saddles with the learned potential PET-MAD (131 atoms): 3,959 s on 16 vCPUs (AMD EPYC).", "rev-vdW-DF2 search for a saddle and its ends in our DFT code, with the learned potential PET-MAD choosing the steps, 2 runs (131 atoms): 1,976 to 3,934 s each on 16 vCPUs (AMD EPYC).", "rev-vdW-DF2 relaxation of a slab in our DFT code (112 atoms): 74 s on 16 vCPUs (AMD EPYC).", "rev-vdW-DF2 single point on a slab in our DFT code, with a search for lower electronic states, 2 runs (112 atoms): 42 to 577 s each on 16 vCPUs (AMD EPYC).", "r²SCAN+rVV10 single point on a slab in our DFT code, with a search for lower electronic states (112 atoms): 257 s on 16 vCPUs (AMD EPYC).", "optB88-vdW single point on a slab in our DFT code, with a search for lower electronic states (112 atoms): 103 s on 16 vCPUs (AMD EPYC).", "RPBE single point on a slab in our DFT code, with a search for lower electronic states (112 atoms): 89 s on 16 vCPUs (Intel Xeon).", "searches for saddles and their ends with a learned potential, and not DFT (131 atoms): 41 s on one shared H100.", "rev-vdW-DF2 single point on a slab in our DFT code, with a search for lower electronic states (131 atoms): 257 s on 32 vCPUs (AMD EPYC).", "r²SCAN+rVV10 single point on a slab in our DFT code, with a search for lower electronic states (131 atoms): 250 s on 32 vCPUs (AMD EPYC).", "optB88-vdW single point on a slab in our DFT code, with a search for lower electronic states (131 atoms): 209 s on 32 vCPUs (AMD EPYC).", "RPBE single point on a slab in our DFT code, with a search for lower electronic states (131 atoms): 171 s on 32 vCPUs (AMD EPYC).", "rev-vdW-DF2 force constants of an adsorbate by finite differences in our DFT code, 4 runs (131 atoms): 1,128 to 6,428 s each on 16 vCPUs (AMD EPYC, Intel Xeon)."]}